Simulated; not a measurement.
{"formula": "K2CuHCl6", "space_group": "P2_1/c", "property": "band gap", "method": {"name": "HSE06, without phonons or spin–orbit coupling, but for the values that name the coupling", "program": "dft", "known_error": "In our one test on a compound with trivalent Cu, Ag or Au, the mixed-valent AgO, HSE06's gap was a few tenths of an eV narrower than the measured one, though it often overstates other metals' gaps between d levels."}, "notes": ["If this gap lies between the filled and the empty d levels of Cu, HSE06 may overstate it, since in pyrite it sets such levels over 1 eV farther apart than GW does (Zhang and Jiang, 2021, Front. Chem. 9, 747972).", "Coordinates of k are in the reciprocal axes of the conventional cell."], "structure": {"cell": {"a": 7.643, "b": 6.255, "c": 11.363, "beta": 116.61}, "sites": [["K", "4e", 0.2637, -0.0132, 0.7656], ["Cu", "2a", 0, 0, 0], ["H", "2d", 0.5, 0, 0.5], ["Cl", "4e", 0.1431, 0.4899, 0.7129], ["Cl", "4e", 0.158, 0.2193, 0.4939], ["Cl", "4e", 0.4021, 0.6995, 0.0312]], "relaxed_in": "r²SCAN+rVV10", "starting_structure": "a calculated one from the Alexandria database"}, "values": {"band_gap_eV": 1.96, "gap_type": "indirect", "valence_top_at": "zone-boundary point k = (0.5, 0, −0.5)", "conduction_bottom_at": "Γ", "least_direct_gap_eV": 2.0, "least_direct_gap_at": "Γ", "band_gap_with_spin_orbit_eV": 1.96}, "ground_state": {"method": "r²SCAN+rVV10", "program": "dft", "energy_above_hull_meV_per_atom": 28, "band_gap_eV": 1.07, "magnetic_order": "none"}, "notes_on_the_results": {"notes": ["Spin–orbit coupling doesn't change the gap in r²SCAN on this structure, and so is taken not to change HSE06's.", "In hindsight, the test on AgO probably shows no error of HSE06's."]}, "run_times": {"this_property": ["HSE06 single point with band energies (20 atoms, 36 k-points, bands at 4 k-points): 38 s on 32 vCPUs (Intel Xeon).", "r²SCAN single point (20 atoms, 24 k-points): 17 s on 4 vCPUs (Intel Xeon).", "r²SCAN single point (20 atoms, 80 k-points): 5 s on 16 vCPUs (AMD EPYC).", "r²SCAN single point with band energies, 2 runs (20 atoms, 24 k-points): 13 s (bands at 20 k-points) and 38 s (bands at 64 k-points) on 16 vCPUs (Intel Xeon).", "r²SCAN+SOC single point with band energies (20 atoms, 24 k-points, with a search for the band edges over many further k-points): 11 s on 16 vCPUs (AMD EPYC).", "Together these used 39 vCPU-minutes.", "Of these, the runs added for a study of the band edges with spin–orbit coupling (methods run: r²SCAN, r²SCAN+SOC) used 19 vCPU-minutes.", "A calculation may also rest on runs that weren't added for it."]}}